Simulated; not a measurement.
{"formula": "Mg2ScNbO6", "space_group": "R3", "property": "second-order optical susceptibility", "method": {"name": "r²SCAN perturbation theory to third order, for the electrons at low frequency with the ions held", "program": "The DFT code, with our own scripts for the figures over directions", "known_error": "In our tests on 17 crystals with gaps over 1.5 eV in r²SCAN, a main entry was typically 15% from the one measured with infrared light and at worst 3 times it, in NaNO₂, and small entries were far rougher."}, "notes": ["The response has local fields but no excitons, and keeps r²SCAN's own gap, which is about 4.4 eV on its k-mesh, though a mesh can miss the band edges.", "d is half of χ⁽²⁾, in Voigt's notation with x along a and z along c. Symmetry, and Kleinman's at low frequency, gives the entries that aren't listed, and all change sign in the inverted crystal.", "A powder's d is Kurtz and Perry's root mean square over orientations, which ignores phase matching. The largest d is a size, without its sign.", "The remaining notes are on the crystal's structure and ground state.", "In a wide-gap oxide of Ti, V, Nb, Ta, Mo or W, the gap in r²SCAN is typically 0 to 15% below the measured edge of absorption, by our tests."], "values": {"powder_d_pm_per_V": 4.66, "largest_d_with_pump_and_harmonic_polarised_alike_pm_per_V": 9.92, "light_polarised_for_that_d": "along c", "d_pm_per_V": {"d33": -9.92, "d22": 2.5, "d11": -0.88, "d31": -0.21}, "refractive_indices_for_light_polarised": {"across c": 2.062, "along c": 2.02}, "miller_ratio_pm_per_V": 0.143}, "structure": {"cell": {"a": 5.201, "c": 14.048}, "sites": [["Mg", "3a", 0, 0, 0], ["Mg", "3a", 0, 0, 0.4969], ["Sc", "3a", 0, 0, 0.7118], ["Nb", "3a", 0, 0, 0.2074], ["O", "9b", 0.0324, 0.3447, 0.2696], ["O", "9b", 0.0401, 0.6702, 0.7735]], "relaxed_in": "r²SCAN", "starting_structure": "a calculated one from the Alexandria database"}, "ground_state": {"method": "r²SCAN", "program": "dft", "energy_above_hull_meV_per_atom": 21, "magnetic_order": "none"}, "notes_on_the_results": {"notes": ["Miller's ratio is the powder's d over the cube of the mean linear susceptibility. The run bounds its own numerical error at 0.01 pm/V in an entry of d."]}, "run_times": {"this_property": ["r²SCAN DFPT Raman tensors and χ⁽²⁾ with their ground state (10 atoms, 3×3×3 k-mesh, 4×4×4 k-mesh for the density and further k-points of its own for the field's response): 18 s on 16 vCPUs (AMD EPYC)."]}}